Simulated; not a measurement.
{"formula": "Ho", "space_group": "P6_3/mmc", "property": "plasma frequency and Fermi velocity", "method": {"name": "r²SCAN", "program": "Our DFT code and BoltzTraP2 26.3.1", "known_error": "In our tests on 28 metals, its plasma frequencies missed the measured ones by 13% in the median and were mostly too high, most of all in the magnets Fe and FeSn, at 1.7 and 2.6 times the measured."}, "notes": ["BoltzTraP2 interpolated the bands from 630 irreducible k-points. The sums over the Fermi surface are at 300 K, without spin–orbit coupling. The plasma frequency is Drude's, unscreened. All electrons are taken to have one mean free path λ, which isn't calculated. Correlations that make electrons heavier are left out.", "These are the figures of the magnetic order that is given, and can change much with that order.", "The remaining notes are on the crystal's structure and ground state.", "Ho is calculated as trivalent, with its 4f electrons held in the core, so their moment and levels are left out. Its PAW file is pslibrary's, regenerated with an added f projector that was set by agreement with VASP.", "r²SCAN can give a metal moments that are too large, or that the real one lacks, and can choose the wrong order."], "caution": "The crystal's structure or ground state is in some doubt; see the notes after the results.", "structure": {"cell": {"a": 3.577, "c": 5.72}, "sites": [["Ho", "2c", "1/3", "2/3", 0.25]], "relaxed_in": "r²SCAN", "starting_structure": "a measured one from the Crystallography Open Database"}, "values": {"plasma_frequency_eV": 3.38, "rms_fermi_velocity_1e5_m_per_s": 4.05, "resistivity_times_mean_free_path_1e-16_ohm_m2": 17.8, "lowest_plasma_frequency_eV": 3.15, "highest_plasma_frequency_eV": 3.81, "resistivity_times_mean_free_path_along_best_axis_1e-16_ohm_m2": 15.0, "resistivity_times_mean_free_path_along_worst_axis_1e-16_ohm_m2": 19.6, "spin_polarisation_of_current_percent": 2}, "ground_state": {"method": "r²SCAN", "program": "our DFT code", "energy_above_hull_meV_per_atom": 0, "magnetic_order_without_4f_moments": "ferromagnetic", "kind_of_order_is_decided_in_this_method": false}, "notes_on_the_results": {"notes": ["The plasma frequency is 3.15 eV in the ab plane and 3.81 along c, with a root mean square of 3.38.", "The resistivity times λ is 19.6 × 10⁻¹⁶ Ω m² in the ab plane and 15.0 along c, with a harmonic mean of 17.8.", "The mean plasma frequency is 2.41 eV for the majority spin and 2.37 eV for the minority spin, which add in squares. In these sums the two spins have 0.41 and 0.43 states per eV and atom, with root-mean-square velocities of 4.13 and 3.98 × 10⁵ m/s. With one relaxation time, the current's spin polarisation is 2%, in favour of the majority spin.", "The remaining notes are on the crystal's structure and ground state.", "The magnetic order is undecided, since the lowest states are too close to rank with confidence."]}, "run_times": {"this_property": ["Our DFT code, r²SCAN single point with band energies, 4 runs (2 atoms, 4,332 k-points, spin-polarised): from 26 s (bands at 105 k-points) to 31 s (bands at 259 k-points) on 4 vCPUs (AMD EPYC), summing to 1.9 min.", "Our DFT code, r²SCAN single point with band energies (2 atoms, 4,332 k-points, bands at 630 k-points, spin-polarised): 10 s on 16 vCPUs (AMD EPYC).", "BoltzTraP2, band interpolation and Boltzmann transport, 3 runs (2 atoms, 7 bands): from 8 s (105 irreducible k-points) to 11 s (630 irreducible k-points) on 4 vCPUs (AMD EPYC), summing to 28 s.", "Together these used 12 vCPU-minutes."]}}